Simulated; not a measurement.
{"formula": "Mg2C3", "space_group": "Pnnm", "property": "surface energy and band edges", "of": {"face": "(0 0 1)", "termination": "Mg2C3, with Mg2C3 at 1.86 Å beneath it as cut"}, "method": {"name": "r²SCAN on a slab, with HSE06 for the band edges that are marked so", "program": "dft", "known_error": "In our tests on ten faces, ionisation energies were on average 0.4 eV off in HSE06 and 0.8 in r²SCAN, and up to 1.1 and 1.7 too low (MgO), and seven faces' affinities 0.3 and 0.4 eV off on average, and up to 0.9 and 1.2; the surface energy is untested."}, "notes": ["The band edges are the crystal's own, and leave out the face's states in the gap.", "The cut breaks 23.7 Mg–C (2.23 to 2.69 Å) bonds per nm², for the two new faces together.", "The slab is bare and stoichiometric. A learned potential (PET-OMat) chose its cut and starting positions, from which r²SCAN relaxed it, with its middle held. A reconstruction may have been missed.", "The remaining notes are on the crystal's structure and ground state.", "The gap in r²SCAN is typically 20 to 30% too narrow, by our tests."], "values": {"surface_energy_J_per_m2": 1.15, "ionisation_energy_eV": 4.27, "electron_affinity_eV": 2.29, "ionisation_energy_hse06_eV": 4.57, "electron_affinity_hse06_eV": 2.14, "gap_at_face_eV": 1.55, "filled_surface_states_above_valence_top_eV": 0.43, "tensile_surface_stress_averaged_over_directions_N_per_m": -0.2, "outer_atoms_move_out_from_slab_middle_A": {"Mg": -0.16, "C": -0.03}}, "structure": {"cell": {"a": 5.264, "b": 6.401, "c": 3.718}, "sites": [["Mg", "4g", 0.3917, 0.2089, 0], ["C", "2a", 0, 0, 0], ["C", "4g", 0.207, 0.8827, 0]], "relaxed_in": "r²SCAN", "starting_structure": "a calculated one from the Materials Project", "slab": {"atoms": 50, "thickness_A": 18.6, "surface_cell": {"a": 5.26, "b": 6.4, "gamma": 90.0}}}, "ground_state": {"method": "r²SCAN", "program": "dft", "energy_above_hull_meV_per_atom": 59, "magnetic_order": "none"}, "run_times": {"this_property": ["The learned potential PET-OMat, first guess at the structure, which DFT may not use (10 atoms): 10 s on 4 vCPUs (AMD EPYC).", "The learned potential PET-OMat, screening and relaxations of candidate slabs, 3 runs (at most 128 atoms): from 51 s (1 face) to 7.8 min (13 faces) on 16 vCPUs (AMD EPYC), summing to 9.8 min.", "r²SCAN relaxation in a fixed cell, 6 runs (cell with vacuum): from 6 s (30 atoms, 10 k-points, 5 steps) to 18 s (60 atoms, 12 k-points, 4 steps) on 16 vCPUs (AMD EPYC), summing to 71 s.", "r²SCAN single point, 4 runs (cell with vacuum): from 8 s (40 atoms, 12 k-points) to 15 s (50 atoms, 16 k-points) on 16 vCPUs (AMD EPYC), summing to 48 s.", "r²SCAN single point, 8 runs: from 5 s (10 atoms, 96 k-points) to 19 s (30 atoms, 16 k-points, cell with vacuum) on 4 vCPUs (AMD EPYC), summing to 87 s.", "r²SCAN single point with band energies, 3 runs (cell with vacuum): from 23 s (50 atoms, 18 k-points, bands at 26 k-points) to 28 s (60 atoms, 12 k-points, bands at 22 k-points) on 16 vCPUs (AMD EPYC), summing to 75 s.", "r²SCAN single point with band energies, 2 runs (10 atoms, bands at 1 k-point): 4 s (90 k-points) and 4 s (64 k-points) on 4 vCPUs (AMD EPYC).", "HSE06 single point with band energies (10 atoms, 90 k-points, bands at 3 k-points): 26 s on 16 vCPUs (AMD EPYC).", "HSE06 single point, 3 runs (cell with vacuum): from 98 s (30 atoms, 6 k-points) to 2.6 min (40 atoms, 6 k-points) on 16 vCPUs, summing to 6.5 min.", "Together these used 5.4 vCPU-hours.", "These runs were for 3 cuts of its faces together."]}}